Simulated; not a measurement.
{"formula": "Sr2Pt3InSn4", "space_group": "P-4m2", "property": "Mössbauer parameters", "of": {"nucleus": "119Sn"}, "method": {"name": "r²SCAN", "program": "dft", "known_error": "In our tests its isomer shifts missed 27 measured ones by 0.12 mm/s on average, and its splittings were typically a quarter off, and too large for tin(II)."}, "notes": ["The parameters are for atoms at rest. Velocities are for the γ ray of 23.87 keV. The splitting has the sign of eQVzz, for the excited level's tabulated quadrupole moment Q of −132 mb (Stone, IAEA, INDC(NDS)-0833, 2021). A site's number counts its element's sites in the structure's order.", "The isomer shift is against CaSnO₃ or SnO₂, from the density at the nucleus by a straight line that is fitted to the measured shifts of 27 sites. How well it ranks similar crystals hasn't been tested.", "Spin–orbit coupling is left out, which can move the gradients at and beside Pt, In and Sn. In our tests it moved some heavy elements' by next to nothing, and Bi's in Bi₂Se₃ by over half."], "structure": {"cell": {"a": 4.608, "c": 11.338}, "sites": [["Sr", "2g", 0, 0.5, 0.2542], ["Pt", "1a", 0, 0, 0], ["Pt", "2g", 0, 0.5, 0.6221], ["In", "1b", 0.5, 0.5, 0], ["Sn", "1c", 0.5, 0.5, 0.5], ["Sn", "1d", 0, 0, 0.5], ["Sn", "2g", 0, 0.5, 0.8544]], "relaxed_in": "r²SCAN", "starting_structure": "a calculated one from the Alexandria database"}, "values": {"sites": {"Sn1": {"isomer_shift_mm_per_s": 1.66, "quadrupole_splitting_mm_per_s": 0.73, "Vzz_1e21_V_per_m2": -8.84, "asymmetry": 0, "Vzz_axis": "along c"}, "Sn2": {"isomer_shift_mm_per_s": 1.67, "quadrupole_splitting_mm_per_s": 0.58, "Vzz_1e21_V_per_m2": -6.96, "asymmetry": 0, "Vzz_axis": "along c"}, "Sn3": {"isomer_shift_mm_per_s": 1.84, "quadrupole_splitting_mm_per_s": 0.24, "Vzz_1e21_V_per_m2": -2.68, "asymmetry": 0.69, "Vzz_axis": "along c (towards a neighbouring Pt)"}}, "mean_isomer_shift_mm_per_s": 1.75}, "ground_state": {"method": "r²SCAN", "program": "dft", "energy_above_hull_meV_per_atom": 46, "magnetic_order": "none"}, "notes_on_the_results": {"notes": ["By Löwdin's projections, Sn1's valence shell holds 1.35 s and 2.71 p electrons, of which the p orbital along the axis of Vzz holds 1.01 electrons, and the two across it 0.85 each on average; Sn2's valence shell holds 1.36 s and 2.72 p electrons, of which the p orbital along the axis of Vzz holds 1.00 electrons, and the two across it 0.86 each on average; Sn3's valence shell holds 1.30 s and 2.81 p electrons, of which the p orbital along the axis of Vzz holds 0.92 electrons, and the two across it 0.94 each on average. These counts move charge from anions to cations, so they compare only between sites with like neighbours, and to about 0.03 electron. In our tests an imbalance of under 0.2 electron followed the gradient poorly. In a few test crystals an s electron was worth about +3.6 mm/s of shift, and a p electron −0.4."]}, "run_times": {"this_property": ["r²SCAN single point with electric field gradients (10 atoms, 1,620 k-points): 27 s on 16 vCPUs (AMD EPYC).", "r²SCAN single point with electric field gradients (10 atoms, 768 k-points): 68 s on 4 vCPUs (AMD EPYC).", "r²SCAN single point (10 atoms, 384 k-points): 45 s on 4 vCPUs (AMD EPYC).", "Together these used 15 vCPU-minutes."]}}